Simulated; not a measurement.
{"what": "The least recoil energy that knocks Ge off a surface, as in sputtering and in the ion step of plasma atomic layer etching", "surface": "bare Ge(111), with adatoms and rest atoms (2×2)", "kick": "It's given to the Ge atom, along the outward normal.", "series": "Other records change the material, its ending, the modifier, its coverage, the kicked atoms or the angle.", "method": "Born–Oppenheimer molecular dynamics in plane-wave PAW DFT, with r²SCAN in VASP, a cutoff of 400 eV and no dipole correction. It has a shifted 2×2 mesh, Gaussian smearing of 0.08 eV, whose free energy it follows, and the PAW files Ge and H.", "search": "The kicked atoms are given one common velocity, and the rest start still, at 0 K. Velocity Verlet moves them on VASP's forces, with no thermostat and a time step that keeps each move under about 0.1 Å. As bonds stretch, the electrons are solved again from spin-polarised starts, and a lower state is taken. A trial near the threshold then goes back to about where that state became the lower. The energy that it still gains is added to the outward motion of the kicked atoms and their ligands. A trial ends once the leading atom has turned back, or has come clear, with whatever it carries, by 2.5 Å more than the covalent radii's sum and at least 4 Å, or by 0.8 Å less once it's over the whole slab and pulled by under 0.2 eV/Å. One that does neither in 1.6 ps or 700 steps, or that nears the slab's next image, counts as not leaving. One that is clear counts as leaving if it has energy to spare. That is its kinetic energy along the normal, less the binding that remains and the numerical drift of the total energy, of which a hot molecule, or one with atoms that weren't kicked, is charged only its rise's share. The binding comes from the slab and the fragment calculated apart, each neutral and as it stands. Kicks are tried until one that takes it off and one that doesn't lie within 6%. That assumes that a stronger kick never does less, which can fail where the atom runs into others or can take them with it. Where that seemed likely, a weaker kick was tried too.", "limits": "This is one site and one direction, and counts only the first flight. What leaves is taken to be neutral, and the electrons stay in their lowest state that was found. Their total spin is free to change, which a real flight may be too quick for, and would then cost more. There are no vibrations, which would spread the threshold, and no spin–orbit coupling, which would lower it for a heavy open-shell atom. It isn't the ion energy at which sputtering begins, since an ion passes on only part of its energy, and that has to be turned outwards.", "check_against_measurements": "Three thresholds in r²SCAN were checked against electron-beam damage. A threshold's largest part is the energy to free an atom, which was checked by 24 elements' cohesive energies, without zero-point or spin–orbit terms. In r²SCAN those are a mean of 0.36 eV (6%) off, and the differences between elements 0.51 eV (25%), of which 94% have the right sign. The three thresholds meet the marks that were set beforehand, but those differences miss theirs, of 20%, so a comparison between elemental solids is rough. Ge's own cohesive energy is 3.89 eV, 0.8% over its sublimation enthalpy at 298 K (CODATA, 1989).", "slab": "Ge₇₅H₁₂, over 166 Å². The slab was cut from the bulk crystal, with 3 bilayers, adatoms on T4 sites and an H-capped back. The lowest bilayer and its H are held. The (2×2) pattern is a model of the real face's larger c(2×8) reconstruction. Its lattice is r²SCAN+rVV10's, from our DFT code. Its free atoms were relaxed in r²SCAN in VASP, to a largest force of 0.03 eV/Å.", "threshold_in_r²SCAN": {"eV": 5.92, "between_eV": [5.864, 6.187], "found": "where the spare energy vanishes, by interpolation", "the_Ge_leaves_just_above_it_as": "Ge", "ratio_to_the_frozen_removal_energy": 1.11}, "the_kicked_atoms": {"about": "In r²SCAN, before the kick. Bonds are judged by distance, up to 1.25 times the covalent radii's sum, but none is counted between a compound's cations, and only one for an H on a non-metal.", "kicked_mass_Da": 72.6, "depth_of_the_Ge_under_the_highest_atom_Å": 0.73, "bonds_to_the_rest_Å": {"Ge–Ge": [2.48, 2.48, 2.49]}, "the_slab's_gap_on_these_k_points_eV": 0.58}, "frozen_removal_energy": {"about": "The energy to take the kicked atoms far away with every atom frozen, theirs and the slab's, as single points on the r²SCAN structure. The slab and the free atoms are each neutral, and each the lowest that a few starting spins led to. The other methods start from r²SCAN's electronic states, and only rVV10 has long-range dispersion. Nothing relaxes, so it's more than a desorption energy.", "eV": {"r²SCAN": 5.35, "r²SCAN+rVV10": 5.51, "PBEsol": 5.34, "RPBE": 4.43, "HSE06": 5.46}, "the_methods": "agree that it costs energy", "spread_eV": 1.08, "spread_%_of_r²SCAN's": 20.3, "moments_in_r²SCAN_μB": {"free Ge": 2, "the slab that is left": 0.0}}, "trials_in_r²SCAN": [{"kick_eV": 5.864, "outcome": "Ge comes clear, but would fall back", "after_fs": 203, "steps_calculated": 50, "highest_rise_Å": 3.11, "kinetic_energy_along_the_normal_eV": 0.1, "binding_that_remains_eV": 0.17, "spare_eV": -0.06, "gained_by_changes_of_spin_state_eV": 0.02, "drift_of_the_total_energy_%_of_the_kick": -0.1}, {"kick_eV": 6.187, "outcome": "Ge leaves", "after_fs": 161, "steps_calculated": 43, "highest_rise_Å": 3.22, "kinetic_energy_along_the_normal_eV": 0.44, "binding_that_remains_eV": 0.16, "spare_eV": 0.29, "gained_by_changes_of_spin_state_eV": 0.02, "drift_of_the_total_energy_%_of_the_kick": -0.2}, {"kick_eV": 7.794, "outcome": "Ge leaves", "after_fs": 108, "steps_calculated": 38, "highest_rise_Å": 3.35, "kinetic_energy_along_the_normal_eV": 2.14, "binding_that_remains_eV": 0.12, "spare_eV": 2.0, "gained_by_changes_of_spin_state_eV": 0.18, "drift_of_the_total_energy_%_of_the_kick": 0.2}], "the_slowest_flight_that_left": {"about": "In r²SCAN, after the kick of 6.187 eV. The rise, the kinetic energy and the pull are along the normal, for the centre of mass of the kicked atoms with any ligands that hung on them, less any that have broken away. Their moment is that within the PAW spheres, which hold only part of it.", "columns": ["fs", "rise_Å", "kinetic_energy_eV", "the_cell's_potential_energy_eV", "pull_back_eV_per_Å", "moment_μB"], "rows": [[14.36, 0.57, 5.27, 0.9, 2.9, 0.0], [27.13, 1.01, 3.8, 2.27, 3.53, 0.0], [46.28, 1.54, 2.13, 3.7, 2.47, 0.47], [72.24, 2.06, 1.14, 4.62, 1.32, 0.64], [106.53, 2.58, 0.67, 5.11, 0.6, 0.72], [142.53, 3.02, 0.48, 5.38, 0.29, 0.75]], "hardest_pull_eV_per_Å": 3.53, "at_a_rise_of_Å": 1.01, "as_Ge_comes_clear": {"angle_from_the_normal_deg": 1, "kinetic_energy_of_its_sideways_motion_eV": 0.0, "kinetic_energy_of_the_slab_eV": 0.28, "largest_move_of_an_atom_of_the_slab_Å": 0.51}}, "least_energy_of_a_particle_that_could_give_the_kick": {"about": "By the kinematics of one elastic head-on collision, from the r²SCAN threshold. They hold only for one direct hit from behind the atom, as by an electron that has crossed a thin foil, and aren't thresholds for a plasma's ions.", "an_ion_eV": {"He": 29.9, "Ne": 8.7, "Ar": 6.47, "Kr": 5.95, "Xe": 6.46}, "an_electron_keV": 168.0}, "tests_of_the_method": {"The frozen removal energy in r²SCAN on a Γ-centred 3×3 mesh": {"eV": 5.35, "difference_eV": 0.0, "difference_%": 0.0}}, "structure": {"about": "In Å, with atoms counted from 0.", "cell": [[13.856, 0.0, 0.0], [-6.928, 12.0, 0.0], [0.0, 0.0, 24.2]], "symbols": ["Ge", "Ge", "Ge", "Ge", "Ge", "Ge", "Ge", "Ge", "Ge", "Ge", "Ge", "Ge", "Ge", "Ge", "Ge", "Ge", "Ge", "Ge", "Ge", "Ge", "Ge", "Ge", "Ge", "Ge", "Ge", "Ge", "Ge", "Ge", "Ge", "Ge", "Ge", "Ge", "Ge", "Ge", "Ge", "Ge", "Ge", "Ge", "Ge", "Ge", "Ge", "Ge", "Ge", "Ge", "Ge", "Ge", "Ge", "Ge", "Ge", "Ge", "Ge", "Ge", "Ge", "Ge", "Ge", "Ge", "Ge", "Ge", "Ge", "Ge", "Ge", "Ge", "Ge", "Ge", "Ge", "Ge", "Ge", "Ge", "Ge", "Ge", "Ge", "Ge", "Ge", "Ge", "Ge", "H", "H", "H", "H", "H", "H", "H", "H", "H", "H", "H", "H"], "positions": [[0.0, 4.0, 3.544], [0.0, 8.0, 3.544], [-3.464, 10.0, 3.544], [3.464, 2.0, 3.544], [3.464, 6.0, 3.544], [6.928, 0.0, 3.544], [6.928, 4.0, 3.544], [6.928, 8.0, 3.544], [3.464, 10.0, 3.544], [10.392, 2.0, 3.544], [-3.464, 6.0, 3.544], [0.0, 0.0, 3.544], [1.155, 2.0, 4.36], [1.155, 6.0, 4.36], [-2.309, 8.0, 4.36], [4.619, 0.0, 4.36], [4.619, 4.0, 4.36], [1.155, 10.0, 4.36], [8.083, 2.0, 4.36], [8.083, 6.0, 4.36], [4.619, 8.0, 4.36], [11.547, 0.0, 4.36], [-2.309, 4.0, 4.36], [-5.773, 10.0, 4.36], [1.119, 2.073, 6.803], [1.117, 5.933, 6.803], [-2.305, 8.006, 6.845], [4.701, 0.006, 6.803], [4.622, 4.007, 6.844], [1.119, 10.073, 6.803], [8.044, 1.933, 6.803], [8.046, 6.075, 6.803], [4.7, 8.005, 6.803], [11.55, 0.006, 6.844], [-2.227, 4.006, 6.803], [8.044, 9.934, 6.803], [2.312, 0.001, 7.257], [2.331, 4.003, 7.745], [-1.161, 6.02, 7.745], [-1.16, 9.99, 7.745], [5.766, 2.021, 7.745], [2.31, 8.002, 7.257], [9.259, 0.003, 7.744], [9.237, 4.001, 7.254], [5.767, 5.991, 7.744], [5.765, 10.019, 7.745], [12.696, 1.989, 7.744], [-4.598, 8.005, 7.745], [2.32, 0.02, 9.651], [2.15, 4.013, 10.256], [-1.061, 5.868, 10.257], [-1.064, 10.156, 10.258], [5.868, 1.867, 10.256], [2.321, 8.02, 9.651], [9.076, 0.015, 10.256], [9.249, 4.02, 9.648], [5.86, 6.153, 10.255], [5.863, 9.867, 10.256], [-1.066, 2.153, 10.255], [9.075, 8.014, 10.256], [-3.509, 10.1, 10.8], [3.423, 1.925, 10.804], [0.006, 4.008, 11.514], [0.109, 8.011, 10.801], [6.934, 0.01, 11.516], [3.416, 6.101, 10.803], [3.418, 9.926, 10.806], [10.345, 2.101, 10.798], [7.038, 4.011, 10.799], [6.93, 8.008, 11.514], [0.11, 0.009, 10.802], [10.349, 5.925, 10.805], [2.317, 0.008, 12.246], [2.313, 8.01, 12.247], [9.242, 4.01, 12.243], [0.006, 4.01, 2.0], [0.022, 8.011, 2.003], [-3.465, 10.024, 2.003], [3.463, 1.998, 2.003], [3.463, 6.024, 2.003], [6.934, 0.01, 2.0], [6.95, 4.011, 2.003], [6.934, 8.01, 2.0], [3.463, 9.998, 2.003], [10.391, 2.024, 2.003], [10.391, 5.998, 2.003], [0.022, 0.011, 2.003]], "held_atoms": [0, 1, 2, 3, 4, 5, 6, 7, 8, 9, 10, 11, 12, 13, 14, 15, 16, 17, 18, 19, 20, 21, 22, 23, 75, 76, 77, 78, 79, 80, 81, 82, 83, 84, 85, 86], "kicked_atoms": [62], "direction_of_the_kick": [0, 0, 1], "moves_of_over_0.2_Å_by_the_end_of_the_trial_at_6.187_eV": {"Ge 37": [-0.05, 0.0, 0.31], "Ge 38": [0.03, -0.04, 0.31], "Ge 46": [0.02, 0.04, 0.31], "Ge 49": [-0.4, 0.02, 0.32], "Ge 50": [0.21, -0.34, 0.31], "Ge 58": [0.19, 0.32, 0.34], "Ge 62": [-0.01, -0.01, 3.22]}}, "run_times": ["r²SCAN relaxation in VASP (87 atoms): 826 s on 32 vCPUs (AMD EPYC).", "single point in VASP (r²SCAN), 7 runs (86 to 87 atoms): 112 to 1,454 s each on 32 vCPUs (AMD EPYC, Intel Xeon).", "single points of a free atom or molecule in VASP, in several spin states (r²SCAN) (1 atoms): 32 s on 16 vCPUs (AMD EPYC).", "a leg of a r²SCAN trajectory in VASP, 7 runs (87 atoms): 3,715 to 4,845 s each on 32 vCPUs (AMD EPYC, Intel Xeon).", "single points in VASP (r²SCAN, r²SCAN+rVV10, PBEsol, RPBE), 2 runs (86 to 87 atoms): 315 to 394 s each on 32 vCPUs (AMD EPYC, Intel Xeon).", "single points of a free atom or molecule in VASP, in several spin states (r²SCAN, r²SCAN+rVV10, PBEsol, RPBE) (1 atoms): 58 s on 16 vCPUs (Intel Xeon).", "r²SCAN single point in VASP, with Bader's charges by critic2 (87 atoms): 189 s on 32 vCPUs (AMD EPYC).", "single points in VASP (r²SCAN, HSE06), 2 runs (86 to 87 atoms): 1,749 to 2,100 s each on 32 vCPUs (AMD EPYC).", "single points of a free atom or molecule in VASP, in several spin states (r²SCAN, HSE06) (1 atoms): 72 s on 16 vCPUs (AMD EPYC)."]}